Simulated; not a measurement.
{"formula": "AgAlGe2O6", "space_group": "C2/c", "property": "point defect", "of": {"defect": "Ga on Ge's site"}, "method": {"name": "r²SCAN supercell at one k-point, searched from several starting structures in PBEsol, relaxed in VASP, given its energies by single points in our DFT code, corrected for its size, and set against HSE06's band edges", "program": "VASP 6.6.1 for the supercells' structures, with our DFT code for their energies, our DFT code for the band edges and the permittivity, and pydefect 0.10.1 for the correction", "known_error": "Twenty-four acceptors' levels were 0.26 eV from measured ones on average, and mostly too deep, and localised holes were up to 0.8 eV too deep; formation energies were 0.5 eV off for Schottky and Frenkel pairs, nearly all in halides, and a like calculation of neutral oxygen vacancies was 0.8 eV off. All those tests but the oxygen vacancies' had VASP's energies for the supercells, and not our DFT code's. The cells weren't relaxed again in our DFT code, which would usually change the energies only slightly. A capture's relaxation and emission peak are more sensitive to that."}, "notes": ["Charges from +1 to −1 were calculated, in a supercell of 80 atoms whose images lie 10.2 Å apart. There, at one mean-value k-point, away from Γ, VASP relaxed eleven defect structures with PBEsol, and then, with r²SCAN, the best at each charge that the defect held. A relaxation stops, often at its first step in the second functional, once it is predicted to gain under 4 meV more in the first or 8 meV in the second, and that gain is counted. One that runs out of steps may have up to 50 meV left. The size correction (after Kumagai and Oba) uses a static permittivity of 6.1 to 8.9 by axis.", "The remaining notes are on the crystal's structure and ground state.", "r²SCAN puts Cu's and Ag's filled d levels too high, so such a compound's gap is typically 0.8 to 1.5 eV too narrow, and can close."], "caution": "Some of these results are doubtful; see the notes after them.", "values": {"host_band_gap_eV": 3.24, "stable_charges": [0, -1], "further_charges_may_be_stable": true, "transition_levels": [{"charges": "0/-1", "above_valence_band_eV": 1.34, "below_conduction_band_eV": 1.9, "kind": "hole localised at the defect"}], "formation_energy_with_fermi_level_at_valence_band_top_eV": {"0": 0.83, "-1": 2.18}, "formation_energy_with_fermi_level_in_mid_gap_eV": 0.56, "growth_for_these_energies": {"chemical_potentials_from_elements_at_0_K_eV": {"Ga": -4.05, "Ge": -3.82}, "in_equilibrium_with": ["the phases into which the crystal would decompose, in its place", "elemental Ag", "solid GeO₂ from the Materials Project", "solid AgAlO₂ from the Materials Project", "solid AgGaO₂ from the Materials Project", "solid Al₂GeO₅ (structure by analogy)"]}, "unpaired_electrons": {"0": 1, "-1": 0}, "capture_of_a_carrier": {"charge_before": 0, "captures": "electron", "zero_phonon_line_eV": 1.9, "relaxation_energy_eV": 1.02, "mean_phonon_energy_meV": 62, "huang_rhys_factor": 16.5, "classical_barrier_to_nonradiative_capture_eV": 0.19, "emission_peak_if_radiative_eV": 0.87, "emission_width_at_300_K_eV": 0.65}}, "structure": {"cell": {"a": 9.997, "b": 10.932, "c": 5.432, "beta": 112.04}, "sites": [["Ag", "4e", 0, 0.0978, 0.25], ["Al", "4e", 0, 0.7855, 0.25], ["Ge", "8f", 0.1907, 0.417, 0.1875], ["O", "8f", 0.0928, 0.2894, 0.045], ["O", "8f", 0.1233, 0.1125, 0.6932], ["O", "8f", 0.1537, 0.4577, 0.4688]], "relaxed_in": "r²SCAN", "starting_structure": "a calculated one from the Alexandria database"}, "ground_state": {"method": "r²SCAN", "program": "our DFT code", "energy_above_hull_meV_per_atom": 75, "magnetic_order": "none"}, "notes_on_the_results": {"notes": ["Aligned by the mean electrostatic potential, HSE06's valence-band top lies 0.90 eV below r²SCAN's, and its conduction-band bottom 0.40 eV above r²SCAN's, whose gap is 1.94 eV with the supercell's settings. Unless it is said below, a deep level stays put while those edges move, so its depth changes by that edge's shift.", "The formation energies and levels are from single points in our DFT code with r²SCAN, at the same k-point, on the structures that VASP relaxed: the perfect cell's and the defect's at charges of +1, 0 and −1, and also as the trapped hole distorts it. The elements' energies are our DFT code's too, as the chemical potentials are. The structures, the spins, the orbitals that decide which states count and the relaxation that follows a capture are VASP's. So are r²SCAN's own gap and band edges above, and the energy by which the perfect crystal traps a carrier, which therefore compares only roughly with the energies here.", "At the level (0/−1) the hole is localised on a single Ag (one with 3 O neighbours). Its energy is taken from the orbital that it empties, in the distorted cell with that orbital filled, since r²SCAN would spread it out, and moves with the valence-band top from r²SCAN to HSE06. It isn't known whether the defect can turn positive, since no starting structure put a second hole into the first one's distortion.", "At a charge of −1, it has 4 O at 1.80 to 1.86 Å, where Ge had 4 O at 1.71 to 1.76 Å. At a charge of 0 the defect has the localised hole. 71% of its orbital is on one Ag, with 15% in all on two O nearby. The Ag's 3 bonds to O, of 2.29 to 2.40 Å, shorten by between 0.11 and 0.20 Å.", "By these energies the crystal can't form from O₂ at 1000 K and 1 bar (−1.10 eV for O), so, of the growths that its competing phases allow, the one that needs the least of that gas is taken, whether or not it is the best. These energies put the crystal 75 meV per atom above its competing phases of other formulas, so it is taken as level with them, which narrows the chemical potentials' range or fixes them.", "At a charge of 0 the defect can capture an electron from the conduction-band bottom, which frees 1.90 eV. The atoms then move, by 3.8 amu^½ Å in mass-weighted distance, and give 1.02 eV to phonons, so the emission peaks at 0.87 eV. Of that relaxation, 0.31 eV is the correction for the cell's size, mostly for the ions' polarisation beyond it. The motion and its forces are only those within the cell. By the forces that set off that motion, the phonons' mean energy is 62 meV, and so the Huang–Rhys factor is 17. That makes the band 0.59 eV wide at half its height in the cold, and 0.65 eV at 300 K. The two states' parabolas cross 0.19 eV up, which is the classical barrier to capture without light. Any error in HSE06's gap passes into these energies. Stiff modes rule the phonons' mean energy, so the Huang–Rhys factor is a lower bound. In our tests in GaN, this method's emission peaks were 0.15 to 0.9 eV too low.", "By this method a hole also traps itself in the perfect crystal, by 0.72 eV, so no more than the rest of its depth binds it to the defect.", "With the Fermi level less than 1.06 eV below the conduction-band bottom its energy is below zero, so it would form until it had pushed the Fermi level back. No growth is in equilibrium with so unstable a crystal. Its own atoms' chemical potentials are on average 0.07 eV higher than those that are used, and one element's may be many times that, which would shift the formation energies, but not the levels.", "Only the nearest neighbours are listed, so longer bonds may be left out. HSE06 often makes so wide a gap too narrow, by a few tenths of an eV or, in the widest, by over 2 eV, so levels may lie further from one edge or both than is given, and one just inside the true gap may be missed. The edges' error also passes into the formation energies of charged states, and of those with a shallow or localised carrier."]}, "run_times": {"this_property": ["Our DFT code, r²SCAN single point (20 atoms, 36 k-points): 11 s on 4 vCPUs (AMD EPYC).", "Our DFT code, HSE06 single point with band energies (20 atoms, 36 k-points, bands at 1 k-point): 84 s on 16 vCPUs (AMD EPYC).", "Our DFT code, r²SCAN single point with band energies (20 atoms, 75 k-points, bands at 4 k-points): 15 s on 4 vCPUs (AMD EPYC).", "Our DFT code, r²SCAN DFPT Γ-point phonons, permittivity and Born charges with their ground state (20 atoms, 60 k-points, further k-points of its own for the field's response): 91 s on 16 vCPUs (AMD EPYC).", "pydefect, finite-size charge corrections, 20 runs: 2 to 4 s each on 4 vCPUs (AMD EPYC), summing to 53 s.", "Our DFT code, r²SCAN single point, 5 runs (80 atoms, 1 k-point): from 23 s to 2.1 min (spin-polarised, charged cell) on 4 vCPUs (Intel Xeon), summing to 6.2 min.", "Our DFT code, r²SCAN single point with band energies (20 atoms, 75 k-points, bands at 14 k-points): 59 s on 4 vCPUs (Intel Xeon).", "Its runs, timed or not, include those on the perfect crystal, and any on an element, but not those behind its hull of competing phases."]}}